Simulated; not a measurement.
{"formula": "Y2PtGe6", "space_group": "Amm2", "property": "electric field gradients and quadrupole couplings", "method": {"name": "r²SCAN", "program": "dft", "known_error": "These runs use's own PAW data, which differ from the ground state's."}, "notes": ["The gradients are for atoms at rest. Vzz is the tensor's principal value of largest size. A coupling is the size of eQVzz/h, for the isotope's tabulated quadrupole moment Q (Stone, IAEA, INDC(NDS)-0833, 2021). A site's number counts its element's sites in the structure's order.", "Spin–orbit coupling is left out, which can move the gradients at and beside Pt. In our tests it moved some heavy elements' by next to nothing, and Bi's in Bi₂Se₃ by over half.", "We haven't compared a gradient at Pt with measurement, so the known error doesn't cover it."], "caution": "Some of these results are doubtful; see the notes after them.", "values": {"sites": {"Y1": {"Vzz_1e21_V_per_m2": 4.4, "asymmetry": 0.3}, "Y2": {"Vzz_1e21_V_per_m2": 1.62, "asymmetry": 0.12}, "Pt": {"Vzz_1e21_V_per_m2": -6.85, "asymmetry": 0.52, "Vzz_axis": "along c (towards a neighbouring Ge)"}, "Ge1": {"Vzz_1e21_V_per_m2": 7.95, "asymmetry": 0.94, "isotope": "73Ge", "quadrupole_coupling_size_MHz": 37.7, "highest_NQR_line_MHz": 5.81}, "Ge2": {"Vzz_1e21_V_per_m2": -7.34, "asymmetry": 0.93, "isotope": "73Ge", "quadrupole_coupling_size_MHz": 34.8, "highest_NQR_line_MHz": 5.37}, "Ge3": {"Vzz_1e21_V_per_m2": 10.4, "asymmetry": 0.52, "isotope": "73Ge", "quadrupole_coupling_size_MHz": 49.4, "highest_NQR_line_MHz": 8.06}, "Ge4": {"Vzz_1e21_V_per_m2": -7.75, "asymmetry": 0.87, "isotope": "73Ge", "quadrupole_coupling_size_MHz": 36.7, "highest_NQR_line_MHz": 5.72}, "Ge5": {"Vzz_1e21_V_per_m2": 5.29, "asymmetry": 0.34, "isotope": "73Ge", "quadrupole_coupling_size_MHz": 25.1, "highest_NQR_line_MHz": 4.14}, "Ge6": {"Vzz_1e21_V_per_m2": -9.39, "asymmetry": 0.25, "isotope": "73Ge", "quadrupole_coupling_size_MHz": 44.5, "highest_NQR_line_MHz": 7.38}}}, "structure": {"cell": {"a": 4.097, "b": 4.036, "c": 21.906}, "sites": [["Y", "2a", 0, 0, 0], ["Y", "2a", 0, 0, 0.3367], ["Pt", "2b", 0.5, 0, 0.5574], ["Ge", "2a", 0, 0, 0.622], ["Ge", "2a", 0, 0, 0.7346], ["Ge", "2b", 0.5, 0, 0.1231], ["Ge", "2b", 0.5, 0, 0.236], ["Ge", "2b", 0.5, 0, 0.4472], ["Ge", "2b", 0.5, 0, 0.8779]], "relaxed_in": "r²SCAN", "starting_structure": "a calculated one from the Alexandria database"}, "ground_state": {"method": "r²SCAN", "program": "dft", "energy_above_hull_meV_per_atom": 94, "magnetic_order": "none"}, "notes_on_the_results": {"notes": ["By Löwdin's projections in the DFT code, Pt's d orbitals hold 8.97 electrons, and dxy + dx²−y² − (dxz + dyz)/2 − dz² is 0.00, with z along the axis of Vzz. These counts move charge from anions to cations, so they compare only between sites with like neighbours, and to about 0.03 electron. A positive imbalance makes Vzz more positive, but uneven p orbitals, which aren't counted, often outweigh it.", "The gradient at Pt is what is left of large parts that cancel.", "At Y1, Y2, Ge1, Ge2, Ge3, Ge4, Ge5 and Ge6, a coarser mesh of k-points may change the gradient by up to a quarter, or by 0.04 × 10²¹ V/m² where it is small.", "Where the asymmetry is near 1, Vzz's sign and axis say little.", "The remaining notes are on the crystal's structure and ground state.", "The crystal lies 94 meV per atom above another structure of this formula, one built by analogy with a form of Dy₂PdGe₆, in space group Cmce."]}, "run_times": {"this_property": ["r²SCAN single point with electric field gradients (9 atoms, 2,340 k-points): 3.5 min on 4 vCPUs (Intel Xeon).", "r²SCAN single point with electric field gradients on a coarser k-mesh as a check (9 atoms, 1,404 k-points): 2.1 min on 4 vCPUs (Intel Xeon).", "r²SCAN single point (9 atoms, 560 k-points): 1.8 min on 4 vCPUs (Intel Xeon).", "Together these used 29 vCPU-minutes."]}}